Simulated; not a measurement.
{"formula": "CrFe5Rh6", "space_group": "Immm", "property": "magnetic ground state among collinear orders", "method": {"name": "r²SCAN", "program": "dft", "known_error": "On metals of V to Ni other than oxides and halides in our tests, it told rightly whether a magnet has a net moment or is an antiferromagnet in 82 of 96, made strong magnets' net moments 14% too large on average, and gave moments to 13 of 22 that have no magnetic order. Its competing phases and elements may have used any of our builds. Put on one zero, their energies agreed within 0.13 meV per atom in nine of ten, but about one magnetic run in fifty ended in another state."}, "notes": ["The moments are spins alone, and a site's is that within a sphere whose radius is about 0.4 of its atom's shortest bond.", "A label such as Fe1 counts that element's sites, in the structure's order.", "Moments that are too large can reverse the polarisation's sign, as they do in iron.", "r²SCAN puts the magnetic metals Cr, Fe and Co too low in energy beside many of their compounds, so one that has been made can seem unstable, most of all where that element is among its competing phases.", "In our tests r²SCAN made most magnetic metals' net moments too large, a few by over half. A weak moment can be several times too large, and even a large one may not be real."], "caution": "Some of these results are doubtful; see the notes after them.", "structure": {"cell": {"a": 4.213, "b": 6.089, "c": 12.635}, "sites": [["Cr", "2a", 0, 0, 0], ["Fe", "2d", 0.5, 0, 0.5], ["Fe", "4i", 0, 0, 0.33], ["Fe", "4j", 0.5, 0, 0.1589], ["Rh", "4h", 0, 0.2341, 0.5], ["Rh", "8l", 0, 0.2574, 0.17]], "relaxed_in": "r²SCAN", "starting_structure": "a calculated one from the Alexandria database"}, "values": {"magnetic_order": "ferrimagnetic", "kind_of_order_is_decided_in_this_method": true, "net_moment_μB_per_formula_unit": 18.55, "magnetisation_T": 1.33, "site_moments_μB": {"Cr": -3.31, "Fe1": 3.38, "Fe2": 3.45, "Fe3": 3.41, "Rh1": 0.88, "Rh2": 0.98}, "spin_polarisation_at_fermi_level_percent": -63, "list_of_orders": [{"order": "the ground state's order (spins opposed in all of the Cr–Fe3 pairs at 2.99 Å, all of the Cr–Fe1 pairs at 3.00 Å and none of the Fe2–Fe3 pairs at 3.01 Å)", "energy_meV_per_magnetic_atom": -11.3}, {"order": "parallel spins", "energy_meV_per_magnetic_atom": 0}, {"order": "spins opposed in all of the Cr–Fe3 pairs at 2.99 Å, all of the Cr–Fe1 pairs at 3.00 Å and half of the Fe2–Fe3 pairs at 3.01 Å", "energy_meV_per_magnetic_atom": 58}]}, "ground_state": {"method": "r²SCAN", "program": "dft", "energy_above_hull_meV_per_atom": 15}, "notes_on_the_results": {"notes": ["By their coarse meshes of k-points, the list's energies can be several meV off.", "The polarisation is averaged over about 0.1 eV, and is negative since it favours the minority spin.", "The crystal's relaxation moved far from the starting structure.", "Spins are opposed in all of the Cr–Fe3 pairs at 2.91 Å and in none of the Fe1–Fe2 pairs at 3.01 Å.", "This is the lowest state found from 47 collinear starts. The list's distances and energies, per Cr or Fe atom, are from rougher runs with fewer k-points, on the structure relaxed from parallel spins. With the two compared states relaxed and with the full k-points, this state lies 25 meV per Cr or Fe atom below parallel spins. The list leaves out further states, from +61 up.", "This order ends lower than in the list, after a relaxation that strains the crystal by up to 1.5% and shifts atoms by up to 0.08 Å.", "The ground state leaves out spin–orbit coupling, which is strong on Rh, and can change or remove the moments, and with them the order and any gap."]}}